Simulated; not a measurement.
{"molecule": "Ba(OH)2", "what": "The cross section and rate for the ionisation of dihydroxobarium by electrons, with its polarisability, in the gas", "formula": "H2BaO2", "ligands": {"OH": "hydroxo"}, "about": "Each species is calculated as one molecule in vacuum, in its lowest form found. Molecules are chosen to fill series, and some have never been made.", "series": ["The ions of M(OH)2, in the gas", "The ions of BaX2, in the gas"], "method": {"structure": "The lowest form found of the neutral, a singlet, from starts that the learned potential OrbMol-v2 proposed. It was relaxed in ωB97X-D3(BJ), in PySCF.", "cross_section": "The binary-encounter-Bethe (BEB) model of Kim and Rudd (Phys. Rev. A 50, 3954), a formula with no fitted constant, on the binding and kinetic energies of Hartree–Fock orbitals from PySCF 2.15.1. Those are in def2-TZVP. The level with the largest share (98%) of the orbital that ωB97X-D3(BJ)'s ion lacks is moved to ωB97M-V's vertical ionisation energy, as is any that lies above that, and the others keep Hartree–Fock's energies, which are often too deep. The rates depend strongly on those levels, so they're rougher than the peak. It's the total over all the ions that a collision gives, but leaves out excitation followed by autoionisation. Orbitals of like energies are listed together. Atoms beyond Ne have that basis uncontracted, and SBKJC core potentials, after Huo and Kim (Chem. Phys. Lett. 319, 576). Ionisation from those cores is left out. Ba's 5p shell would add 12% to BaF2's peak.", "on_G₀W₀'s_levels": "The same sum, on ωB97X-D3(BJ)'s orbitals in that basis, with their binding energies from PySCF's G₀W₀ (density-fitted, by analytic continuation), and with no level moved. Each estimates a band of the photoelectron spectrum, without spin–orbit coupling, though beyond about 20 eV a real band often breaks up into satellites. Levels that DFT puts deeper than 40 eV only keep DFT's energies, and are marked so. A level's make-up is Löwdin's, in the free atoms' orbitals.", "dipole_and_polarisability": "ωB97M-V without its VV10 term, in PySCF, with all electrons in x2c-TZVPPall and diffuse functions. The polarisability is the electronic part alone, from the dipole in small static fields."}, "checks_against_measurements": ["On 13 measured peak cross sections of main-group molecules (etchants, CO2 and halides of Si, Ga, Ge and Sn), BEB on Hartree–Fock's levels is off by a mean of 1.54 Å² (20.6%), and it misses the limits that were set beforehand (20% in values, 50% in their differences, and 85% of those with the right sign). Its mean signed error is -9.8%, and its largest is 3.71 Å². Its differences between related molecules are 38% off, and 10 of the 11 that are clearly not zero have the right sign. On those 13, BEB on G₀W₀'s levels is off by 22.7%, and misses the limits too. On 7 more (alcohols, oxides of nitrogen and C2H2), which are too few to judge, the two are off by 12.5% and 20.6%, or 16.1% and 19.5% with a rough value for SiMe4.", "The rates, and the cross sections away from the peak, aren't checked.", "On 240 measured photoelectron bands up to 20 eV, of 50 small closed-shell molecules with no metal (matched in order), G₀W₀ is off by a mean of 0.24 eV (1.6%) and at most 1.0 eV, which passes the limit of 3% that was set beforehand. On 58 measured first bands of closed shells, many with heavy atoms, G₀W₀ is off by a mean of 0.15 eV (1.3%) and at most 0.5 eV, which passes the limit of 3% that was set beforehand. Radicals' aren't checked.", "On 16 measured polarisabilities (of hydrides, halides, three metallocenes and OsO4), ωB97M-V is off by a mean of 0.31 Å³ (3.6%), which passes the limit of 6% that was set beforehand, as do its trends. It had no case like this one, so this counts as unchecked."], "doubts": ["Some of these results are doubtful; see the notes after them."], "vertical_ionisation_energy_eV": {"ωB97M-V": 9.26, "PBE0-D3(BJ)": 8.69, "r²SCAN-D4": 8.37, "B2GP-PLYP-D3(BJ)": 9.32, "CCSD(T)": 9.35}, "Hartree–Fock_orbitals_[binding_eV,kinetic_eV,electrons]": [[10.2, 55.0, 4, "moved to the ionisation energy"], [10.4, 54.2, 4], [14.3, 52.9, 2], [14.9, 50.9, 2], [31.7, 72.9, 4], [555.9, 794.5, 4]], "BEB_cross_section_Å²": {"10 eV": 0.16, "12 eV": 0.889, "15 eV": 2.05, "20 eV": 3.88, "30 eV": 6.07, "50 eV": 7.82, "70 eV": 8.2, "100 eV": 7.99, "200 eV": 6.42, "500 eV": 3.82, "1000 eV": 2.33}, "its_peak": {"eV": 74, "Å²": 8.21}, "BEB_rate_coefficient_for_Maxwellian_electrons_m³_per_s": {"kT = 2 eV": {"value": 4e-16, "with_the_methods'_highest_and_lowest_ionisation_energies": [3.8e-16, 6.1e-16]}, "kT = 3 eV": {"value": 2.7e-15, "with_the_methods'_highest_and_lowest_ionisation_energies": [2.7e-15, 3.7e-15]}, "kT = 5 eV": {"value": 1.5e-14, "with_the_methods'_highest_and_lowest_ionisation_energies": [1.5e-14, 1.8e-14]}, "kT = 10 eV": {"value": 6.6e-14, "with_the_methods'_highest_and_lowest_ionisation_energies": [6.5e-14, 7.4e-14]}}, "on_G₀W₀'s_levels": {"G₀W₀_levels_[binding_eV,kinetic_eV,electrons,make-up]": [[9.1, 55.5, 6, "97% O 2p"], [9.3, 53.8, 2, "96% O 2p"], [13.3, 55.1, 2, "73% O 2p"], [13.8, 52.6, 2, "75% O 2p"], [27.2, 73.4, 4, "78% O 2s"], [519.6, 793.9, 4, "100% O 1s", "DFT's"]], "BEB_cross_section_Å²": {"10 eV": 0.388, "12 eV": 1.33, "15 eV": 2.72, "20 eV": 4.71, "30 eV": 7.05, "50 eV": 8.89, "70 eV": 9.23, "100 eV": 8.93, "200 eV": 7.12, "500 eV": 4.21, "1000 eV": 2.56}, "its_peak": {"eV": 70, "Å²": 9.23}, "BEB_rate_coefficient_for_Maxwellian_electrons_m³_per_s": {"kT = 2 eV": 5.9e-16, "kT = 3 eV": 3.7e-15, "kT = 5 eV": 1.9e-14, "kT = 10 eV": 7.8e-14}, "agreement": "Its first level, at 9.03 eV, is 3% below ωB97M-V's vertical ionisation energy. Its peak is 12% above that on Hartree–Fock's levels, and its rate at kT = 3 eV is 36% above theirs."}, "in_ωB97M-V": {"dipole_moment_D": 4.23, "mean_polarisability_Å³": 6.76}, "atoms_in_ωB97X-D3(BJ)_Å": "Ba 0.000 0.000 0.000; O -0.371 -0.379 -2.210; H -0.683 -0.631 -3.078; O -1.291 -0.638 1.758; H -1.946 -0.985 2.362", "notes_on_the_results": {"doubts": ["In B2GP-PLYP-D3(BJ), Ba(OH)2⁺ at the neutral's structure slid away from the electronic state that it started in."]}, "run_times": ["ωB97X-D3(BJ) relaxations of a neutral species, with its vibrations, and its single points in four functionals and with spin–orbit coupling, and its ions at that structure, its Hartree–Fock orbitals and its dipole in small fields, in PySCF (5 atoms): 392 s on 4 vCPUs (AMD EPYC).", "ωB97X-D3(BJ) single points of a neutral and its cation, with the neutral's Hartree–Fock orbitals and G0W0 levels, in PySCF (5 atoms): 16 s on 4 vCPUs (AMD EPYC)."]}